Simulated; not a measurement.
{"title": "A matched pair for the selective deposition of Mo: MoCl₅, with AcOH as the inhibitor, on oxidised Cu and on SiO₂", "precursor": "MoCl₅ [molybdenum pentachloride]", "inhibitor": "AcOH [acetic acid]", "co-reactant": "H₂ [hydrogen]", "series": ["Selective deposition: MoCl₅ [molybdenum pentachloride], after AcOH [acetic acid], on two surfaces. The first is each member in turn, and the second is amorphous SiO₂ with 4.1 OH per nm²", "Selective deposition: MoCl₅ [molybdenum pentachloride], after each inhibitor, on two surfaces. The first is Cu₂O(100) with 5.6 bridging OH per nm² (a model of copper's native oxide), and the second is amorphous SiO₂ with 4.1 OH per nm²"], "method": "Plane-wave PAW DFT, on periodic slabs. Learned potentials quenched any glass and proposed the poses and paths, and r²SCAN+rVV10 refined the lowest, so it gives the structures, bond lengths and charges. The other functionals' energies are single points on those structures, with hybrids only where the slab has a gap. A lower pose or path may exist, and only a few sorts of first reaction were searched. On a layer those were up to three sorts at what is left of the surface, and one attack on the inhibitor.", "known_errors": "Such calculations failed our test of whether they predict a measured selectivity. A kinetic rule, which we fixed beforehand, turned their energies into a call of growth on one surface, on the other, or with no selectivity. It was right for 22 of 50 published cases (44%), where always saying “no selectivity” is right for 25. Of the 25 selective cases it got 6 and had 3 backwards, and it called 9 of the other 25 selective. Where all the functionals agreed it was right for 19 of 38. On 24 further cases it got 11, as does that same guess. This tests the slabs, the energies and that rule together, and says nothing of any one energy's accuracy. The simpler comparisons of rates that are given here weren't tested themselves, and neither they nor the methods' agreement should be read as a forecast of whether or where a film grows. Each surface is one small, ideal patch, which is taken to stay as it is. A rate is that of the most reactive site that was found, however scarce, so a face with few such sites can seem as reactive as one with many. Steps, grain boundaries, dirt, later reactions, the precursor's decomposition in the gas and the growth of nuclei are left out, so a ratio of first steps' rates isn't a film's selectivity. This method's transition states missed our check against measurements: r²SCAN+rVV10 put 18 of 19, mostly of small molecules on silicon and metals, lower against the gas than experiments do, and was off by 0.38 eV on average (76% of their mean size, or 3.7 decades in a rate at 250 °C), and rev-vdW-DF2 by 0.30 eV (59%). A second check judged r²SCAN+rVV10's mean errors by pass marks that we fixed beforehand. Its measurements are mostly of small molecules, and its desorptions mostly of weakly bound ones, near 200 K. The 55 free-energy barriers to desorption from metals were 22% off, mostly too high, which passes, but is no better than guessing one value for all (rev-vdW-DF2 was 30% off, mostly too low, and misses). Without Au and Ag r²SCAN+rVV10's error is 32%, which would miss. The 31 on bare oxides and graphite were 18% off, which passes (rev-vdW-DF2 was 29% off, and misses). The 20 prefactors of desorption were 1.5 decades off, mostly too high, which only just passes, but is no better than guessing one value for all. The 16 free-energy barriers to a first reaction on metals were 26% off, mostly too low, which misses (rev-vdW-DF2 was 26% off, mostly too low, and misses). The 14 free-energy barriers to a layer's decomposition on metals were 51% off, mostly too high, which misses, and is no better than guessing one value for all (rev-vdW-DF2 was 50% off, and misses). The worst was four times too high, in a perfect layer that left its fragments no free site, and 3 more layers gave no value. The 10 chances that a precursor reacts at a collision were 4.2 decades off, too high in 8, which misses, and is no better than guessing one value for all (rev-vdW-DF2 was 4.0 decades off, too high in 8, and misses). About half of those references are our estimates from the dose that saturates a face, whereas the calculation is for its best site. The 12 chances that H₂ or CH₄ reacts at a collision with a metal were 1.6 decades off, too high in 12, which passes (rev-vdW-DF2 was 1.0 decades off, too high in 10, and passes). The 43 full layers' densities were 27% off, which misses. On metals the outcome was right for 42 of 43 molecules that react on heating, and 18 of 27 that leave whole, which misses. Another 5 of its slowest cases hadn't ended. No rate was checked for a precursor of Mo, Ru or Hf, on a native oxide, or for any precursor on a layer. The SiO₂ slab isn't in its lowest form. The values here count from the slab as it was prepared, unless they say otherwise.", "definitions": "Energies are electronic ones, in eV, with no zero-point term. A binding energy, a top and a reaction energy count from the surface and the molecule apart, and are negative where they lie lower. A reaction's top is its highest saddle, or what stands in for one, and its products may lie higher still. Its barrier is that top above the whole molecule's bound state, as it's given. No barrier was searched between that state and the gas or a path's start, so the desorption barrier is taken as the binding's size. A reaction's values are those of the site where its path was followed, and its product may lie lower at another. A table of the fastest reaction's rates takes each method's own fastest at each temperature. But on a layer each reaction's way in from the gas was followed too, and gives the top where it's the harder step. A layer's loss counts from the intact layer, with any co-reactant apart. It's that of one of the better-held molecules, so a weaker one may go sooner, and the last ones later. A method that has no value for it is given r²SCAN+rVV10's in the fates. Those and the uptakes are a freshly dosed layer's, before any co-reactant. A star marks what is bound to the surface, and ·H a molecule or ligand that has taken up a hydrogen.", "rates": {"about": "Rates are by transition-state theory, from each named method's energies on r²SCAN+rVV10's structures, with a value for each temperature. The spread is the range of the methods' logarithms. rev-vdW-DF2 and optB88-vdW are close kin, so their agreement shows little. Gases are ideal, with their translation, rigid rotation, symmetry number and spin. Calculated vibrations are r²SCAN+rVV10's harmonic ones, of the whole molecule and of the surface's light atoms that it engages. A small imaginary one counts as real, and any under 50 cm⁻¹ is raised to that. Vibrations from the clean face are r²SCAN+rVV10's harmonic ones for the same sort of state without the inhibitor, so they leave out any entropy that crowding takes. Estimated vibrations come from a rule of ours, which turns a gas's rigid motions into soft vibrations and is fitted to calculated ones, so their prefactors are only typical ones. On 919 calculated states, most of them outside that fit, it misses the free energy's thermal part by 12% on average (about 13-fold in a rate at 280 °C), and by far more with bulky ligands, so it's shifted to match a like calculated state where there is one. Every site is taken to cover 0.2 nm², to match the calculated one, to ignore its neighbours and to trap each molecule that strikes it while it's empty. Desorption follows from that by detailed balance. “At once” marks a constant over kT/h, about 10¹³ s⁻¹, where this theory fails and no spread is given. A reaction's rate is how fast an unreacted site is converted for good, if that were its only reaction. A product can fall back until its by-product leaves, or until a further step uses it up, which is assumed to take a second. Only the time that a site spends unreacted is counted, so a rate can exceed that step's. A layer's group that leaves as a molecule counts as lost only once it's in the gas. The rate includes the wait for a molecule, so it can't exceed the collisions, and methods that all reach that limit may still differ on the barrier. Tunnelling, other conformers and a weakly bound molecule's free gliding are left out, so the spread isn't the whole error. These are single steps on an ideal face, and not rates of growth.", "celsius": [250, 400, 550], "pressures_Pa": {"precursor": 10, "inhibitor": 100, "co-reactant": 100}}, "surfaces": {"oxidised Cu": {"is": "Cu₂O(100) with 5.6 bridging OH per nm² (a model of copper's native oxide)", "note": "A real native oxide is disordered, can have Cu(II) at its top, and has the metal beneath it. This slab has none of those, and no Cu that lacks a bond.", "slab's_band_edges_from_the_vacuum_eV": {"r²SCAN+rVV10": {"highest_filled": -4.16, "lowest_empty": -3.0}, "HSE06-D3(BJ)": {"highest_filled": -4.9, "lowest_empty": -2.51}}}, "SiO₂": {"is": "amorphous SiO₂ with 4.1 OH per nm²", "note": "This is one patch of 1.5 nm² of one glass, whose sites differ from each other and from other patches'. It has strained small rings, and hollows about 5 Å deep.", "slab's_band_edges_from_the_vacuum_eV": {"r²SCAN+rVV10": {"highest_filled": -8.15, "lowest_empty": -1.93}, "HSE06-D3(BJ)": {"highest_filled": -9.09, "lowest_empty": -1.75}}}}, "precursor_on_the_clean_surfaces": {"oxidised Cu": {"cell": "1.43 nm², 120 atoms before the gas, 1×1 k-points and 540 eV", "doubts": ["Some of these results are doubtful; see the notes after them."], "whole_molecule": {"held_by": "1 bond between its Mo and the face's O, 1 bond between its Cl and the face's Cu and 2 hydrogen bonds between its Cl and the face's H", "shortest_distances_Å": {"its Mo to the face's O": 2.02, "its Cl to the face's Cu": 2.34, "its Cl to the face's H": 2.41}, "its_most_stretched_bond": "Mo–Cl, by 8%", "bader_charge_of_the_bound_molecule_e": -0.99, "binding_energy_eV": {"r²SCAN+rVV10": -2.88, "rev-vdW-DF2": -1.85, "optB88-vdW": -2.1, "HSE06-D3(BJ)": -2.59, "spread": "1.03 eV (36%)"}, "vibrations": "calculated", "desorption": {"log10_prefactor_per_second_at_400_C": 17.3, "log10_rate_constant_per_second": {"r²SCAN+rVV10": [-9.3, -3.3, 0.4], "rev-vdW-DF2": [0.6, 4.4, 6.7], "optB88-vdW": [-1.7, 2.5, 5.2], "HSE06-D3(BJ)": [-6.5, -1.2, 2.1], "spread": [9.9, 7.7, 6.3]}}}, "fastest_reaction_by_r²SCAN+rVV10_at_400_C": {"equation": "O–H* + MoCl₅ → O–MoCl₄* + HCl", "sort": "exchange of its Cl with the face's O–H", "lengths_at_its_top_Å": {"O–H, parting": 1.51, "H–Cl, forming": 1.38, "Mo–O, forming": 1.98}, "reaction_energy_with_the_by_product_in_the_gas_eV": {"r²SCAN+rVV10": -2.29, "rev-vdW-DF2": -1.66, "optB88-vdW": -1.86, "HSE06-D3(BJ)": -2.23, "spread": "0.63 eV (28%)"}, "desorption_barrier_of_the_by_product_eV": {"r²SCAN+rVV10": 0.49, "rev-vdW-DF2": 0.36, "optB88-vdW": 0.42, "HSE06-D3(BJ)": 0.43, "spread": "0.13 eV (27%)"}, "vibrations": "calculated", "log10_prefactor_per_second_at_400_C": 13.6, "notes_on_the_results": {"doubts": ["A path with a saddle 0.15 eV lower was passed over, for its poorer product or its other stages."]}}, "other_reactions": [{"equation": "MoCl₅ → MoCl₄* + Cl*", "doubts": ["Some of these results are doubtful; see the notes after them."], "notes_on_the_results": {"doubts": ["At 400 °C its product mostly falls back.", "Another proposed path, which might be lower, came to nothing in DFT.", "The total spin changes on its way, and that crossing wasn't calculated.", "Its product is only a shoulder just past the saddle, and no settled form of it was found."]}}], "notes_on_the_results": {"doubts": ["The face has rearranged under the bound molecule, in that 1 of its Cu–O bonds parted. The binding includes that, and no barrier to it was searched for.", "In r²SCAN+rVV10 both the bound molecule and the face have gained spin, so an electron has probably moved between them, and the binding includes that."]}}, "SiO₂": {"cell": "1.45 nm², 101 atoms before the gas, 1×1 k-points and 540 eV", "whole_molecule": {"held_by": "1 bond between its Mo and the face's O and 1 hydrogen bond between its Cl and the face's H", "shortest_distances_Å": {"its Mo to the face's O": 2.28, "its Cl to the face's H": 2.11}, "bader_charge_of_the_bound_molecule_e": -0.04, "binding_energy_eV": {"r²SCAN+rVV10": -1.08, "rev-vdW-DF2": -0.9, "optB88-vdW": -1.18, "HSE06-D3(BJ)": -1.15, "spread": "0.28 eV (26%)"}, "vibrations": "calculated", "desorption": {"log10_prefactor_per_second_at_400_C": 17.6, "log10_rate_constant_per_second": {"r²SCAN+rVV10": [8.3, 10.4, 11.7], "rev-vdW-DF2": [10.0, 11.7, 12.8], "optB88-vdW": [7.4, 9.7, 11.1], "HSE06-D3(BJ)": [7.6, 9.9, 11.3], "spread": [2.6, 2.0, 1.7]}}}, "fastest_reaction_by_r²SCAN+rVV10_at_400_C": {"equation": "O–H* + MoCl₅ → O–MoCl₄* + HCl", "doubts": ["Some of these results are doubtful; see the notes after them."], "sort": "exchange of its Cl with the face's O–H", "lengths_at_its_top_Å": {"O–H, parting": 1.83, "H–Cl, forming": 1.31, "Mo–O, forming": 1.96}, "reaction_energy_with_the_by_product_in_the_gas_eV": {"r²SCAN+rVV10": -0.2, "rev-vdW-DF2": -0.15, "optB88-vdW": -0.4, "HSE06-D3(BJ)": -0.35, "spread": "0.25 eV (125%)"}, "the_same_with_the_product_settled_to_a_lower_form_which_the_rates_do_not_use_eV": {"r²SCAN+rVV10": -0.67, "rev-vdW-DF2": -0.5, "optB88-vdW": -0.65, "HSE06-D3(BJ)": -0.72, "spread": "0.22 eV (33%)"}, "desorption_barrier_of_the_by_product_eV": {"r²SCAN+rVV10": 0.34, "rev-vdW-DF2": 0.31, "optB88-vdW": 0.4, "HSE06-D3(BJ)": 0.37, "spread": "0.09 eV (26%)"}, "vibrations": "calculated", "log10_prefactor_per_second_at_400_C": 13.3, "notes_on_the_results": {"doubts": ["Another proposed path, which might be lower, came to nothing in DFT."]}}, "other_reactions": [{"equation": "MoCl₅ → MoCl₄* + Cl*", "no_result": "DFT followed it, but its top, its product or its rate was unsound, so its values are left out. As calculated it wasn't clearly faster than those that are given, though it might be."}]}}, "inhibitor_on_the_clean_surfaces": {"SiO₂": {"cell": "1.45 nm², 101 atoms before the gas, 1×1 k-points and 540 eV", "whole_molecule": {"held_by": "2 hydrogen bonds between its O and the face's H and 1 hydrogen bond between its H and the face's O", "shortest_distances_Å": {"its O to the face's H": 1.74, "its H to the face's O": 1.82}, "bader_charge_of_the_bound_molecule_e": 0.03, "binding_energy_eV": {"r²SCAN+rVV10": -1.1, "rev-vdW-DF2": -1.05, "optB88-vdW": -1.18, "HSE06-D3(BJ)": -1.12, "ωB97M-V": -1.06, "spread": "0.13 eV (12%)"}, "vibrations": "calculated", "desorption": {"log10_prefactor_per_second_at_400_C": 17.6, "log10_rate_constant_per_second": {"r²SCAN+rVV10": [8.2, 10.3, 11.6], "rev-vdW-DF2": [8.7, 10.7, 11.9], "optB88-vdW": [7.4, 9.7, 11.1], "HSE06-D3(BJ)": [8.0, 10.2, 11.5], "ωB97M-V": [8.6, 10.6, 11.8], "spread": [1.3, 1.0, 0.8]}}}, "fastest_reaction_by_r²SCAN+rVV10_at_400_C": {"equation": "OH* + AcOH → OAc* + H₂O", "sort": "condensation of its O–H with the face's O–H group", "lengths_at_its_top_Å": {"O–H, parting": 1.17, "Si–O, parting": 1.78, "H–O, forming": 1.22, "Si–O, forming": 1.84}, "reaction_energy_with_the_by_product_in_the_gas_eV": {"r²SCAN+rVV10": 0.02, "rev-vdW-DF2": 0.08, "optB88-vdW": -0.01, "HSE06-D3(BJ)": 0.03, "ωB97M-V": -0.02, "spread": "0.10 eV"}, "the_same_with_the_product_settled_to_a_lower_form_which_the_rates_do_not_use_eV": {"r²SCAN+rVV10": -0.14, "rev-vdW-DF2": -0.14, "optB88-vdW": -0.2, "HSE06-D3(BJ)": -0.17, "ωB97M-V": -0.16, "spread": "0.06 eV (43%)"}, "vibrations": "calculated", "log10_prefactor_per_second_at_400_C": 12.3}, "other_reactions": [{"equation": "AcOH → OAc* + H*, by O–H scission, opening one of the face's Si–O bonds", "doubts": ["Its top is the highest structure on the lowest way through all that DFT's search calculated, and may be no true saddle.", "Some of these results are doubtful; see the notes after them."], "notes_on_the_results": {"doubts": ["At 400 °C its product mostly falls back.", "Its top has no imaginary vibration among the atoms that were moved, so it's very flat, or needs more of the face to move."]}}]}}, "inhibitor_layers": {"oxidised Cu": {"form": "a layer of C₂H₃O₂ from AcOH, held by O–Cu bonds, in place of some of the face's OH (AcOH + OH* → C₂H₃O₂* + H₂O)", "molecules_in_the_cell": 8, "molecules_per_nm2": 5.6, "height_Å": 3.1, "bonds_to_the_face": {"O–Cu": {"for_each_molecule": 2.0, "mean_Å": 1.87}}, "share_of_the_face_hidden_from_above": 0.91, "widest_opening_from_above_Å": 0.9, "widest_opening_with_one_missing_Å": 2.9, "energy_of_adding_the_first_eV": {"r²SCAN+rVV10": -0.24, "rev-vdW-DF2": -0.17, "optB88-vdW": -0.24, "HSE06-D3(BJ)": -0.31, "spread": "0.14 eV (58%)"}, "loss_by_H₂": {"equation": "C₂H₃O₂* + H₂ → AcOH + H*", "doubts": ["Some of these results are doubtful; see the notes after them."], "reaction_energy_with_the_by_product_in_the_gas_eV": {"r²SCAN+rVV10": 0.54, "rev-vdW-DF2": 0.42, "optB88-vdW": 0.66, "HSE06-D3(BJ)": 0.44, "spread": "0.24 eV (44%)"}, "vibrations": "calculated", "log10_rate_per_molecule_per_second": {"r²SCAN+rVV10": [-3.7, -2.1, -1.1], "rev-vdW-DF2": [-4.9, -3.1, -1.9], "optB88-vdW": [-5.3, -3.4, -2.1], "HSE06-D3(BJ)": [-4.2, -2.5, -1.4], "spread": [1.6, 1.3, 1.0]}, "notes_on_the_results": {"doubts": ["Another proposed path, which might be lower, came to nothing in DFT."]}}}, "SiO₂": {"form": "a layer of C₂H₃O₂ from AcOH, held by O–Si bonds, in place of some of the face's OH (AcOH + OH* → C₂H₃O₂* + H₂O)", "molecules_in_the_cell": 5, "molecules_per_nm2": 3.4, "height_Å": 2.2, "bonds_to_the_face": {"O–Si": {"for_each_molecule": 1.0, "mean_Å": 1.65}}, "hydrogen_bonds": {"the face's O–H to its O": {"for_each_molecule": 0.2, "mean_Å": 1.73}}, "share_of_the_face_hidden_from_above": 0.6, "widest_opening_from_above_Å": 4.5, "widest_opening_with_one_missing_Å": 7.0, "face's_protons_left_in_the_cell": {"O–H": 1}, "energy_of_adding_the_first_eV": {"r²SCAN+rVV10": -0.14, "rev-vdW-DF2": -0.14, "optB88-vdW": -0.2, "HSE06-D3(BJ)": -0.17, "ωB97M-V": -0.16, "spread": "0.06 eV (43%)"}, "loss_by_heat": {"equation": "C₂H₃O₂* + H* → AcOH", "doubts": ["Some of these results are doubtful; see the notes after them."], "reaction_energy_with_the_by_product_in_the_gas_eV": {"r²SCAN+rVV10": 1.58, "rev-vdW-DF2": 1.35, "optB88-vdW": 1.54, "HSE06-D3(BJ)": 1.57, "ωB97M-V": 1.6, "spread": "0.25 eV (16%)"}, "vibrations": "calculated", "log10_rate_per_molecule_per_second": {"r²SCAN+rVV10": [3.3, 5.9, 7.3], "rev-vdW-DF2": [4.8, 6.9, 8.1], "optB88-vdW": [3.9, 6.5, 7.9], "HSE06-D3(BJ)": [2.8, 5.3, 6.8], "ωB97M-V": [3.3, 5.8, 7.3], "spread": [2.0, 1.6, 1.3]}, "notes_on_the_results": {"doubts": ["The step C₂H₃O₂* + H* → AcOH uses up a cell's 1 remaining acidic H, so by itself it can take at most 1 of its 5 molecules, and only thins the layer.", "The layer is crowded, in that its weakest molecule gains 0.3 eV less than a lone one in r²SCAN+rVV10. Any one molecule's loss can relieve that, so a fast loss may only thin the layer."]}}, "loss_by_H₂": {"equation": "C₂H₃O₂* + H₂ → AcOH + H*", "doubts": ["Some of these results are doubtful; see the notes after them."], "reaction_energy_with_the_by_product_in_the_gas_eV": {"r²SCAN+rVV10": 1.15, "rev-vdW-DF2": 1.04, "optB88-vdW": 1.22, "HSE06-D3(BJ)": 1.04, "ωB97M-V": 1.14, "spread": "0.18 eV (16%)"}, "vibrations": "calculated", "log10_rate_per_molecule_per_second": {"r²SCAN+rVV10": [-12.8, -9.3, -7.0], "rev-vdW-DF2": [-12.8, -9.2, -7.0], "optB88-vdW": [-13.4, -9.7, -7.4], "HSE06-D3(BJ)": [-13.0, -9.4, -7.1], "ωB97M-V": [-14.5, -10.6, -8.1], "spread": [1.7, 1.4, 1.1]}, "notes_on_the_results": {"doubts": ["The layer is crowded, in that its weakest molecule gains 0.3 eV less than a lone one in r²SCAN+rVV10. Any one molecule's loss can relieve that, so a fast loss may only thin the layer."]}}}}, "precursor_on_a_full_layer": {"oxidised Cu": {"cell": "1.43 nm², with 160 atoms in the slab and its layer, 1×1 k-points and a cutoff of 540 eV", "not_searched": ["The layer leaves no site for exchange of its Cl with the face's O–H.", "The clean face's reaction MoCl₅ → MoCl₄* + Cl* wasn't searched here."], "whole_molecule": {"held_by": "bonding of its Mo to an inhibitor's O", "height_of_its_Mo_above_the_undisturbed_layer's_highest_heavy_atom_Å": 1.2, "bader_charge_of_the_bound_molecule_e": -0.37, "binding_energy_eV": {"r²SCAN+rVV10": -0.95, "rev-vdW-DF2": -0.6, "optB88-vdW": -0.88, "HSE06-D3(BJ)": -0.76, "spread": "0.35 eV (37%)"}, "vibrations": "estimated", "desorption": {"log10_prefactor_per_second_at_400_C": 16.7, "log10_rate_constant_per_second": {"r²SCAN+rVV10": [7.7, 9.7, 11.0], "rev-vdW-DF2": [11.1, 12.4, 13.1], "optB88-vdW": [8.3, 10.2, 11.4], "HSE06-D3(BJ)": [9.5, 11.1, 12.1], "spread": [3.4, 2.7, 2.1]}}}}, "SiO₂": {"note": "These take the layer as given, though r²SCAN+rVV10 doesn't show it to stay at 250 or 400 or 550 °C.", "cell": "1.45 nm², with 126 atoms in the slab and its layer, 1×1 k-points and a cutoff of 540 eV", "not_searched": ["The clean face's reaction MoCl₅ → MoCl₄* + Cl* wasn't searched here."], "whole_molecule": {"held_by": "bonding of its Mo to an inhibitor's O", "shortest_distances_Å": {"its Mo to an inhibitor's O": 2.13}, "height_of_its_Mo_above_the_undisturbed_layer's_highest_heavy_atom_Å": 0.5, "bader_charge_of_the_bound_molecule_e": -0.12, "binding_energy_eV": {"r²SCAN+rVV10": -1.18, "rev-vdW-DF2": -0.99, "optB88-vdW": -1.22, "HSE06-D3(BJ)": -1.16, "spread": "0.23 eV (19%)"}, "vibrations": "estimated", "desorption": {"log10_prefactor_per_second_at_400_C": 17.6, "log10_rate_constant_per_second": {"r²SCAN+rVV10": [6.7, 9.2, 10.7], "rev-vdW-DF2": [8.5, 10.6, 11.8], "optB88-vdW": [6.4, 8.9, 10.5], "HSE06-D3(BJ)": [6.9, 9.3, 10.8], "spread": [2.1, 1.7, 1.3]}}}, "other_reactions": [{"equation": "O–H* + MoCl₅ → O–MoCl₄* + HCl", "r²SCAN+rVV10": {"reaction_energy_with_the_by_product_in_the_gas_eV": 0.45}}]}}, "precursor_on_a_layer_with_one_molecule_missing": {"oxidised Cu": {"cell": "1.43 nm², with 155 atoms in the slab and its layer, 1×1 k-points and a cutoff of 540 eV", "not_searched": ["The clean face's reaction MoCl₅ → MoCl₄* + Cl* wasn't searched here."], "whole_molecule": {"held_by": "bonding of its Mo to an inhibitor's O, bonding of its Cl to the face's Cu and hydrogen bonding of its Cl to the face's H", "shortest_distances_Å": {"its Cl to the face's Cu": 2.38, "its Mo to an inhibitor's O": 2.12}, "height_of_its_Mo_above_the_undisturbed_layer's_highest_heavy_atom_Å": -0.4, "bader_charge_of_the_bound_molecule_e": -0.95, "binding_energy_eV": {"r²SCAN+rVV10": -1.89, "rev-vdW-DF2": -0.75, "optB88-vdW": -1.07, "HSE06-D3(BJ)": -1.52, "spread": "1.14 eV (60%)"}, "vibrations": "estimated", "desorption": {"log10_prefactor_per_second_at_400_C": 17.7, "log10_rate_constant_per_second": {"r²SCAN+rVV10": [-0.4, 3.7, 6.2], "rev-vdW-DF2": [10.6, 12.2, 13.1], "optB88-vdW": [7.5, 9.8, 11.2], "HSE06-D3(BJ)": [3.2, 6.4, 8.5], "spread": [11.0, 8.5, 6.9]}}}, "other_reactions": [{"equation": "[C₂H₃O₂]* + MoCl₅ → Cl* + [C₂H₃O₂]MoCl₄*, where the inhibitor's group is in square brackets", "doubts": ["Some of these results are doubtful; see the notes after them."], "notes_on_the_results": {"doubts": ["Its top is a constrained structure, and no saddle.", "At 400 °C its product mostly falls back.", "No top was located before its product, and none is given. A constrained structure beyond that product stands in for one in its rates, which would be about the same without it.", "Other bonds changed too, or an inhibitor was pushed up, and the energies include that."]}}]}, "SiO₂": {"note": "These take the layer as given, though r²SCAN+rVV10 doesn't show it to stay at 250 or 400 or 550 °C.", "cell": "1.45 nm², with 121 atoms in the slab and its layer, 1×1 k-points and a cutoff of 540 eV", "not_searched": ["The clean face's reaction MoCl₅ → MoCl₄* + Cl* wasn't searched here."], "whole_molecule": {"held_by": "bonding of its Mo to an inhibitor's O", "shortest_distances_Å": {"its Mo to an inhibitor's O": 2.14}, "height_of_its_Mo_above_the_undisturbed_layer's_highest_heavy_atom_Å": 0.5, "bader_charge_of_the_bound_molecule_e": -0.11, "binding_energy_eV": {"r²SCAN+rVV10": -1.14, "rev-vdW-DF2": -0.94, "optB88-vdW": -1.15, "HSE06-D3(BJ)": -1.1, "spread": "0.21 eV (18%)"}, "vibrations": "estimated", "desorption": {"log10_prefactor_per_second_at_400_C": 17.7, "log10_rate_constant_per_second": {"r²SCAN+rVV10": [6.8, 9.3, 10.8], "rev-vdW-DF2": [8.7, 10.8, 12.0], "optB88-vdW": [6.8, 9.2, 10.8], "HSE06-D3(BJ)": [7.2, 9.6, 11.1], "spread": [1.9, 1.6, 1.2]}}}, "fastest_reaction_by_r²SCAN+rVV10_at_400_C": {"equation": "O–H* + MoCl₅ → O–MoCl₄* + HCl", "sort": "exchange of its Cl with the face's O–H", "lengths_at_its_top_Å": {"O–H, parting": 1.38, "H–Cl, forming": 1.45, "Mo–O, forming": 2.04}, "reaction_energy_with_the_by_product_in_the_gas_eV": {"r²SCAN+rVV10": -0.22, "rev-vdW-DF2": -0.12, "HSE06-D3(BJ)": -0.41}, "desorption_barrier_of_the_by_product_eV": {"r²SCAN+rVV10": 0.2, "rev-vdW-DF2": 0.21, "optB88-vdW": 0.27, "HSE06-D3(BJ)": 0.22, "spread": "0.07 eV (35%)"}, "vibrations": "calculated and from the clean face and estimated", "log10_prefactor_per_second_at_400_C": 13.2}, "other_reactions": [{"equation": "[C₂H₃O₂]* + MoCl₅ → Cl* + [C₂H₃O₂]MoCl₄, where the inhibitor's group is in square brackets", "doubts": ["Some of these results are doubtful; see the notes after them."], "r²SCAN+rVV10": {"reaction_energy_with_the_by_product_in_the_gas_eV": -0.09}, "notes_on_the_results": {"doubts": ["Its saddle wasn't followed down to the reactants and the products.", "Its saddle is so flat that the precursor's and the reacting atoms' vibrations show no unstable mode, so it may be only a shoulder."]}}]}}, "comparison": {"about": "These are calculated steps on ideal slabs, and no forecast of whether or where a film grows, even where the methods agree. A rule that we built on such steps called 22 of 50 published cases of selective deposition rightly (44%), where always saying “no selectivity” gets 25. What follows comes from the same states as the rates above. The precursor's uptake is how often an empty site gains it for at least a second. Where the bound molecule stays that long, every collision is assumed to count, less any that a calculated saddle before that state turns back. Otherwise it's the collisions times the chance of its likeliest reaction that leaves its central atom there. It has a range where a product can fall back or carry that atom off, or where the whole molecule, if it ignored its neighbours, would fill most sites but leaves within a second, as the further step that uses that state up takes a second or no time. Where r²SCAN+rVV10 has a by-product leave within that second, its calculated exit is the further step, and gives no range. By our own criterion the inhibitor stays where a lone molecule takes the layer's form within 100 s at 100 Pa, and then can't return to the gas within a second. A form that loses an H to a metal, or an acidic one to a bare metallic nitride's N or a metal's adsorbed O (whose hop to the metal is assumed), stays instead unless it's over 0.2 eV uphill in free energy, with that H adsorbed or gone as H₂ at 0.1 Pa, and always where we lack the H's energy. The layer is then taken to be complete, unless heat removes one of its molecules, or takes one over the top of a scission on a metal (other than a β hydrogen's), within a second, which may only thin it, and the precursor then has no rate. Nor has it where a form that wouldn't last crosses such a top, or loses one of two fragments other than H, sooner than it returns to the gas. Otherwise, where no form stays the surface is taken to be clean, though a few molecules may still break there, and where only another form does, whose layer wasn't calculated, the precursor has no rate. A layer is full by our own cut-off on what a further molecule gains, and a missing molecule's site is as it was before the inhibitor came. Further bonds, cross-links and reactions of a molecule's leftover ligands are left out, and only a few sorts of loss were searched. A form that has given off a by-product is assumed not to return, though on a hydroxylated oxide it might, by taking a neighbouring OH's proton.", "the_inhibitor's_fate": {"oxidised Cu": {"note": "These leave out its decomposition, which has no calculated rate.", "r²SCAN+rVV10": ["stays", "stays", "stays"], "rev-vdW-DF2": ["stays", "stays", "stays"], "optB88-vdW": ["stays", "stays", "stays"], "HSE06-D3(BJ)": ["stays", "stays", "stays"]}, "SiO₂": {"r²SCAN+rVV10": ["is thinned by heat", "is thinned by heat", "is thinned by heat"], "rev-vdW-DF2": ["is thinned by heat", "is thinned by heat", "is thinned by heat"], "optB88-vdW": ["is thinned by heat", "is thinned by heat", "is thinned by heat"], "HSE06-D3(BJ)": ["is thinned by heat", "is thinned by heat", "is thinned by heat"], "ωB97M-V": ["is thinned by heat", "is thinned by heat", "is thinned by heat"]}}, "log10_of_the_precursor's_uptake_on_oxidised Cu_over_that_on_SiO₂": {"without the inhibitor": {"r²SCAN+rVV10": [1.0, 1.8, 2.2], "rev-vdW-DF2": [2.0, 2.5, 2.8], "optB88-vdW": [0.0, 0.4, 1.0], "HSE06-D3(BJ)": [0.3, 1.1, 1.6], "spread": [2.0, 2.1, 1.8]}}, "at_400_C": {"the inhibitor": "By r²SCAN+rVV10, on oxidised Cu the inhibitor stays, and on SiO₂ it is thinned by heat. On oxidised Cu H₂ removes a better-held molecule of the layer in very roughly 10^2 s (C₂H₃O₂* + H₂ → AcOH + H*, +0.5 eV). What that leaves can differ from the calculated gap. On oxidised Cu no rate is given for the layer's loss by heat. On SiO₂ heat removes a better-held molecule of the layer in about 10^-6 s (C₂H₃O₂* + H* → AcOH, +1.6 eV), but that uses up the acidic H, and so only thins it. What that leaves can differ from the calculated gap.", "without the inhibitor": "By r²SCAN+rVV10, on oxidised Cu the precursor binds by 2.9 eV and stays, and is assumed to be taken up at every collision, which is an upper limit, as any barrier on its way in is left out. On oxidised Cu the face has to rearrange to reach its bound state. On SiO₂ the precursor is taken up by reacting (O–H* + MoCl₅ → O–MoCl₄* + HCl), at about 10^2 s⁻¹. On SiO₂ that reaction may have an easier way than the one that is given, so the rate may be too low. Its calculated uptake is at least tenfold faster on oxidised Cu by r²SCAN+rVV10, rev-vdW-DF2 and HSE06-D3(BJ), but within tenfold on the two by optB88-vdW. It's over 1 s⁻¹ on both by all 4 methods."}}}